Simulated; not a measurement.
{"formula": "RbCr3O5", "space_group": "C2/m", "property": "magnetic ordering temperature, exchange couplings and magnons", "method": {"name": "r²SCAN linear response, with a classical Monte Carlo", "program": "The DFT code and UppASD 6.0.2"}, "notes": ["The spins are turned slightly, with all the electrons free to relax, and the energy is mapped on E = −Σ J e·e over pairs of unit vectors, so a positive J favours parallel spins.", "In a ferrimagnet the Curie–Weiss temperature describes only the susceptibility far above the transition, and says little about the transition itself.", "The response leaves out the U with which the crystal was relaxed.", "The Curie–Weiss temperature is much rougher than an ordering temperature, and can have the wrong sign where couplings compete.", "A coupling's neighbours are the number of such pairs that an atom of its first site has, on average.", "With the same couplings, quantum spins S would have mean-field and Curie–Weiss temperatures (S + 1)/S times as large as these classical ones.", "An element's sites are numbered as they come in the structure.", "The remaining notes are on the crystal's structure and ground state.", "In our tests on oxides, the gap in r²SCAN with a U missed measured ones by 0.5 eV on average, and was about as often too wide as too narrow.", "r²SCAN+U can choose the wrong magnetic order, or give one to a crystal that really has none."], "caution": "The crystal's structure or ground state is in some doubt; see the notes after the results.", "structure": {"cell": {"a": 16.671, "b": 2.997, "c": 10.117, "beta": 123.45}, "sites": [["Rb", "4i", 0.2457, 0, 0.3273], ["Cr", "2a", 0, 0, 0], ["Cr", "2c", 0, 0, 0.5], ["Cr", "4i", 0.3376, 0, 0.1092], ["Cr", "4i", 0.4778, 0, 0.7259], ["O", "4i", 0.0708, 0, 0.8856], ["O", "4i", 0.0888, 0, 0.4185], ["O", "4i", 0.2352, 0, 0.8847], ["O", "4i", 0.4237, 0, 0.8523], ["O", "4i", 0.433, 0, 0.3479]], "relaxed_in": "r²SCAN+U (U = 1 eV on Cr)", "starting_structure": "a guess, made by putting other elements into another crystal's structure, and relaxing or resizing it with learned potentials"}, "values": {"curie_temperature_K": 69, "mean_field_temperature_K": 334, "curie_weiss_temperature_K": -242, "model_keeps_the_order": true, "magnon_bandwidth_meV": 54, "spin_wave_stiffness_meV_Å2": 50, "exchange_stiffness_pJ_per_m": 0.57, "mean_spins_with_what_they_induce_μB": {"Cr1": 2.94, "Cr2": 2.92, "Cr3": 2.92, "Cr4": 2.85}, "chief_couplings": [{"pair": "Cr3–Cr4", "distance_Å": 2.57, "neighbours": 1, "spins": "opposed", "J_meV": -73.6}, {"pair": "Cr2–Cr4", "distance_Å": 2.92, "neighbours": 4, "spins": "opposed", "J_meV": -11.6}, {"pair": "Cr3–Cr3", "distance_Å": 2.92, "neighbours": 2, "spins": "parallel", "J_meV": 1.7}, {"pair": "Cr3–Cr3", "distance_Å": 3.0, "neighbours": 2, "spins": "parallel", "J_meV": 2.8}, {"pair": "Cr1–Cr4", "distance_Å": 2.99, "neighbours": 4, "spins": "opposed", "J_meV": -2.0}, {"pair": "Cr1–Cr1", "distance_Å": 3.0, "neighbours": 2, "spins": "parallel", "J_meV": -0.6}, {"pair": "Cr2–Cr2", "distance_Å": 3.0, "neighbours": 2, "spins": "parallel", "J_meV": -5.3}, {"pair": "Cr1–Cr3", "distance_Å": 3.75, "neighbours": 4, "spins": "parallel", "J_meV": 2.7}]}, "ground_state": {"method": "r²SCAN+U", "program": "dft", "energy_above_hull_meV_per_atom": 0, "magnetic_order": "ferrimagnetic"}, "notes_on_the_results": {"notes": ["In this calculation it is an insulator.", "All of one atom's couplings add up to: Cr1 +14.3, Cr2 +34.8, Cr3 +89.7, Cr4 +102 meV. In such a sum each counts as positive where it favours this order. The model fades them out between 7 and 14 Å, and each sum is of the faded ones, though the chief couplings are given whole. In the model, parallel spins lie 68 meV per spin above this order, with the structure held.", "In the model this order is stable against every small turn, so no spiral, canting or other order lies lower.", "The magnons are from linear spin-wave theory without anisotropy. Their stiffness is the geometric mean of three principal values that run from 35 to 95 meV Å².", "The response is on a k-mesh of 120 points, with a smearing of 0.05 eV.", "For Cr, Mn, Fe and Ni, r²SCAN's couplings are usually too strong (judging by Alaei et al., arXiv:2504.15764). Classical spins order too low, which partly hides that in the temperature.", "The remaining notes are on the crystal's structure and ground state.", "The lowest calculated mixture of competing phases rests on the fitted energy of Cr, with which that metal's compounds are usually off by 0.1 eV for each of its atoms, and seldom by over 0.3. Alloys and other metal-rich compounds of Cr are left out in r²SCAN+U, and one of them might lower the mixture."]}, "run_times": {"this_property": ["r²SCAN single point (18 atoms, 81 k-points, spin-polarised, light settings): 8 s on 16 vCPUs (Intel Xeon).", "r²SCAN single point with exchange couplings (18 atoms, 120 k-points, spin-polarised): 3.3 min on 16 vCPUs (Intel Xeon).", "UppASD, classical Heisenberg Monte Carlo temperature scan with the model's ground state and spin waves (6 spins and 999 couplings per cell, supercells of some thousands of spins): 2.2 min on 2 vCPUs (AMD EPYC).", "Together these used 59 vCPU-minutes."]}}